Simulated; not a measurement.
{"formula": "ZrTi3N4", "space_group": "Pm-3m", "property": "barrier to an atom's migration", "of": {"atom": "N", "mechanism": "vacancy", "path": "the easiest"}, "method": {"name": "r²SCAN in a supercell, on paths from nudged elastic bands in the learned potential PET-MAD", "program": "The DFT code, with UPET 0.3.1 and ASE 3.30 for the paths"}, "notes": ["The barrier is the least energy, above the lowest form of one isolated vacancy, at which the hops that were found join into an endless path. The energy to make the vacancy, its binding to other defects, and zero-point motion are left out.", "The supercell has 64 atoms and repeats every 8.7 Å, with the crystal's lattice held. The vacancy is neutral, since the crystal is a metal.", "The potential's own values come from structures that the learned potential PET-MAD relaxed and DFT didn't. The potential was trained on r²SCAN.", "An element's sites are numbered in the order in which the structure lists them.", "Fixed settings of the search for hops, unless a run says otherwise: BFGS relaxes the defect's forms to 0.015 eV/Å or for 150 steps, whichever comes first. A band starts with 5 to 9 images between its ends, and has springs of 1 eV/Å² and the improved tangent. FIRE moves it to 0.3 eV/Å or for 25 steps, and then, with its top image climbing and looser limits for the others, to 0.04 eV/Å or for 80 steps. A band that passes a resting place is split there. A top image that hasn't settled is then moved on its own, by BFGS. A hop is given up if its ends relax to other places, if over 0.12 eV/Å is left on its top image, or if an atom jumps over 2.2 Å between images. In a larger cell BFGS relaxes each form and saddle to 0.01 eV/Å or for 110 steps, with a saddle kept from moving along its band. Any band still running 120 minutes into the search is stopped, and so is any relaxation at 180 minutes.", "Fixed settings of DFT's correction of a hop: it takes up to 10 quasi-Newton steps, which start from the potential's force constants and move no atom over 0.2 Å. They end once the next is predicted to change the energy by under 0.02 eV, or 0.06 after the last that is allowed, and that change is added. A saddle whose first forces reach 0.15 eV/Å (rms) is also tested by a step off it, if any step is left."], "caution": "Some of these results are doubtful; see the notes after them.", "values": {"barrier_eV": 2.68, "path_crosses_the_crystal": "in all three directions", "hops_calculated_in_DFT": [{"between": "N1 and N2", "length_Å": 3.07, "direction": "along ⟨110⟩", "saddle_above_the_lowest_form_eV": 2.68}], "energy_above_the_lowest_form_eV": {"N1": 0.0, "N2": 0.43}, "neighbours_of_the_moving_atom": {"at_the_limiting_saddle": "2 Ti at 1.86 Å, 2 more Ti at 2.51 Å and 2 Zr at 2.57 Å", "nearest_other_atom_there": "N at 2.74 Å", "nearest_Ti_there_had_they_not_moved": "1.55 Å", "nearest_Ti_when_it_is_on_its_lattice_site": "4 at 2.17 Å"}, "by_the_learned_potential_alone": {"barrier_without_size_correction_eV": 2.63, "energies_along_the_limiting_hop_without_size_correction_eV": [0.0, 1.05, 2.29, 2.63, 2.36, 1.13, 0.08], "limiting_hop_bows_by_Å": 0.0}}, "structure": {"cell": {"a": 4.343}, "sites": [["Zr", "1a", 0, 0, 0], ["Ti", "3c", 0, 0.5, 0.5], ["N", "1b", 0.5, 0.5, 0.5], ["N", "3d", 0.5, 0, 0]], "relaxed_in": "r²SCAN", "starting_structure": "an ordered model of a disordered alloy, made by putting other elements into a structure from the Materials Project or the Crystallography Open Database and relaxing it with the learned potential PET-OMat"}, "ground_state": {"method": "r²SCAN", "program": "dft", "energy_above_hull_meV_per_atom": 74, "magnetic_order": "none"}, "notes_on_the_results": {"notes": ["As the potential relaxes it in this supercell, without DFT, the vacancy is lowest at N1. It is 0.08 eV higher at N2.", "The barrier isn't corrected for the strain between the defect and its periodic copies, which is often worth 0.1 eV. The potential's correction, from a cell of 256 atoms (15.1 Å), wasn't applied, since the potential is too far from r²SCAN here.", "On the potential's vacancy and saddle, r²SCAN found forces of 0.14 eV/Å (rms). Relaxing them in r²SCAN moved atoms by up to 0.07 Å. That took 3 steps for the vacancy and 1 step for the saddle.", "The saddle that limits the potential's easiest path in the larger cell lies there at 2.39 eV, against 2.63 eV in the supercell, so the cell's size may matter more than usual.", "In the supercell the potential has 2.63 eV for the saddle that limits its own easiest path, and on the same structures, with no atom moved, a second potential, PET-OMat, has 2.48 eV.", "The search follows a limited number of forms and hops, and can miss a lower path. Of 5 candidate hops, 1 was followed to a saddle."]}, "run_times": {"this_property": ["The learned potential PET-MAD, relaxations and nudged elastic bands for a vacancy's hops (63 atoms, at least 1 path, minima and saddles relaxed again with 255 atoms): 97 s on 16 vCPUs (Intel Xeon).", "The learned potential PET-MAD, finite-difference Hessian to precondition DFT's steps, 3 runs (63 atoms): 43 to 81 s each on 4 vCPUs (AMD EPYC), summing to 3.3 min.", "r²SCAN single point, 8 runs (63 atoms, 5×5×5 k-mesh): 12 to 64 s each on 16 vCPUs, summing to 3.9 min.", "Together these used 1.7 vCPU-hours."]}}